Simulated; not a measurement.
{"formula": "Zn2Si2AsP3", "space_group": "C2", "property": "electric field gradients and quadrupole couplings", "method": {"name": "r²SCAN", "program": "dft", "known_error": "In our tests on 74 crystals, 83 quadrupole couplings of various elements lay typically 10% from the measured ones, and within 25% four times in five, though small ones can be far off."}, "notes": ["The gradients are for atoms at rest. Vzz is the tensor's principal value of largest size. A coupling is the size of eQVzz/h, for the isotope's tabulated quadrupole moment Q (Stone, IAEA, INDC(NDS)-0833, 2021). A site's number counts its element's sites in the structure's order.", "The remaining notes are on the crystal's structure and ground state.", "The gap in r²SCAN is typically 20 to 30% too narrow, by our tests."], "caution": "Some of these results are doubtful; see the notes after them.", "structure": {"cell": {"a": 11.867, "b": 5.424, "c": 5.443, "beta": 116.99}, "sites": [["Zn", "4c", 0.1287, 0, 0.8704], ["Si", "4c", 0.1269, 0.5136, 0.3824], ["As", "2a", 0, 0.2698, 0], ["P", "2b", 0, 0.7427, 0.5], ["P", "4c", 0.2499, 0.7595, 0.268]], "relaxed_in": "r²SCAN", "starting_structure": "a calculated one from the Materials Project"}, "values": {"sites": {"Zn": {"Vzz_1e21_V_per_m2": 1.64, "asymmetry": 0.18, "isotope": "67Zn", "quadrupole_coupling_size_MHz": 4.83, "highest_NQR_line_MHz": 1.44}, "Si": {"Vzz_1e21_V_per_m2": -0.175, "asymmetry": 0.99}, "As": {"Vzz_1e21_V_per_m2": -13.9, "asymmetry": 0.81, "Vzz_axis": "at 87° to its shortest bond (to Si)", "isotope": "75As", "quadrupole_coupling_size_MHz": 105, "highest_NQR_line_MHz": 57.8}, "P1": {"Vzz_1e21_V_per_m2": -5.2, "asymmetry": 0.96}, "P2": {"Vzz_1e21_V_per_m2": -5.53, "asymmetry": 0.85}}}, "ground_state": {"method": "r²SCAN", "program": "dft", "energy_above_hull_meV_per_atom": 4, "magnetic_order": "none"}, "notes_on_the_results": {"notes": ["By Löwdin's projections, As's p orbital along the axis of Vzz holds 1.61 electrons, and the two across it 1.22 each on average. These counts move charge from anions to cations, so they compare only between sites with like neighbours, and to about 0.03 electron. They can explain a change of tens of percent in a gradient, but no smaller one.", "Where the asymmetry is near 1, Vzz's sign and axis say little."]}, "run_times": {"this_property": ["r²SCAN single point with electric field gradients (8 atoms, 245 k-points): 8 s on 4 vCPUs (AMD EPYC).", "r²SCAN single point (8 atoms, 245 k-points): 27 s on 4 vCPUs (Intel Xeon).", "Together these used 2.3 vCPU-minutes."]}}